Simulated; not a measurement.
{"formula": "Ba12InGa5", "space_group": "C2/m", "property": "magnetic ground state among collinear orders", "method": {"name": "r²SCAN", "program": "dft", "known_error": "On metals with no moment on V to Ni or in an f shell in our tests, it told rightly whether a magnet has a net moment or is an antiferromagnet in 4 of 7, gave moments to 7 of 18 that have no magnetic order, and made weak magnets' moments several times too large. Its competing phases and elements may have used any of our builds. Put on one zero, their energies agreed within 0.13 meV per atom in nine of ten, but about one magnetic run in fifty ended in another state."}, "notes": ["The moments are spins alone, and a site's is that within a sphere whose radius is about 0.4 of its atom's shortest bond.", "A label such as Ba8 counts that element's sites, in the structure's order."], "caution": "Some of these results are doubtful; see the notes after them.", "values": {"magnetic_order": "ferrimagnetic", "kind_of_order_is_decided_in_this_method": true, "net_moment_μB_per_formula_unit": 2.1, "magnetisation_T": 0.031, "site_moments_μB": {"Ba8": -0.03, "Ba1": 0.08, "Ba7": 0.14, "Ba2": -0.07, "Ba4": -0.05, "Ba6": 0.1, "Ba3": 0.1, "Ba5": 0.09, "Ba13": 0.04, "Ba16": 0.05, "Ba9": 0.09, "Ba11": 0.05, "In1": -0.17, "In2": 0.21, "Ga1": -0.22, "Ga2": 0.36, "Ga8": 0.15, "Ga6": -0.16, "Ga7": 0.13, "Ga5": 0.24, "Ga4": -0.05, "Ga3": 0.04}, "spin_polarisation_at_fermi_level_percent": -2, "list_of_orders": [{"order": "parallel spins (0.1 μB on Ga)", "energy_meV_per_magnetic_atom": 0}, {"order": "another order (0.2 μB on only 1/6 of the Ga)", "energy_meV_per_magnetic_atom": 25}, {"order": "another order (0.3 μB on In and 0.3 μB on only 1/3 of the Ga)", "energy_meV_per_magnetic_atom": 62}, {"order": "another order (0.3 μB on In and 0.1 μB on Ga)", "energy_meV_per_magnetic_atom": 163}]}, "structure": {"cell": {"a": 16.753, "b": 11.247, "c": 33.77, "beta": 91.9}, "sites": [["Ba", "4i", 0.0283, 0, 0.3891], ["Ba", "4i", 0.0286, 0, 0.8976], ["Ba", "4i", 0.2107, 0, 0.4853], ["Ba", "4i", 0.2129, 0, 0.9829], ["Ba", "4i", 0.263, 0, 0.2697], ["Ba", "4i", 0.3083, 0, 0.766], ["Ba", "4i", 0.4616, 0, 0.3609], ["Ba", "4i", 0.465, 0, 0.8624], ["Ba", "8j", 0.073, 0.2536, 0.2914], ["Ba", "8j", 0.0893, 0.2662, 0.041], ["Ba", "8j", 0.091, 0.2625, 0.5436], ["Ba", "8j", 0.0943, 0.2055, 0.7962], ["Ba", "8j", 0.1627, 0.315, 0.4144], ["Ba", "8j", 0.1679, 0.3243, 0.914], ["Ba", "8j", 0.1688, 0.1764, 0.1655], ["Ba", "8j", 0.1716, 0.1803, 0.6683], ["In", "4i", 0.2429, 0, 0.8704], ["In", "4i", 0.2503, 0, 0.379], ["Ga", "2a", 0, 0, 0], ["Ga", "2c", 0, 0, 0.5], ["Ga", "4i", 0.0405, 0, 0.7202], ["Ga", "4i", 0.0595, 0, 0.2272], ["Ga", "4i", 0.1641, 0, 0.0803], ["Ga", "4i", 0.1764, 0, 0.5872], ["Ga", "4i", 0.3311, 0, 0.664], ["Ga", "4i", 0.3522, 0, 0.1788], ["Ga", "4i", 0.4524, 0, 0.0277], ["Ga", "4i", 0.463, 0, 0.5303], ["Ga", "4i", 0.4652, 0, 0.236]], "relaxed_in": "r²SCAN", "starting_structure": "a calculated one from the Alexandria database"}, "ground_state": {"method": "r²SCAN", "program": "dft", "energy_above_hull_meV_per_atom": 39}, "notes_on_the_results": {"notes": ["By their coarse meshes of k-points, the list's energies can be several meV off.", "The polarisation is averaged over about 0.1 eV, and is negative since it favours the minority spin.", "The crystal's relaxation began in space group Immm with 18 atoms in the primitive cell, and didn't keep that symmetry.", "Spins are opposed in all of the Ga1–Ga5 pairs at 3.80 Å. DFT often gives a metal weak moments that the real one lacks, so this one's may not be real.", "This is the lowest state found from five collinear starts. The list's distances and energies, per magnetic atom, are from rougher runs with fewer k-points, on the structure relaxed from parallel spins. With the two compared states relaxed and with the full k-points, this state lies 58 meV per magnetic atom below parallel spins. The list leaves out the state without moments, which lies at +205. The atoms that count as magnetic here are half of the In and 1/5 of the Ga.", "This order ends lower than any in the list, after a relaxation that shifts atoms by up to 0.74 Å.", "This order's structure is far from that of the state with which it's compared, and no relaxation from it ended with parallel spins, so their difference needn't be a coupling of the spins."]}}